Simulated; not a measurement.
{"material": "Ir(001) on B-ended ReB₂(0001) (rhenium diboride structure)", "family": "metal films on borides", "design": {"metal": "Ir(001)", "substrate": "ReB2(0001):B"}, "interface": "Ir(001) on B-ended ReB₂(0001) (rhenium diboride structure)", "metal_structure": "fcc", "model": "A clean film on a clean face, at 0 K. It is strained to a common cell with at least six of its atoms to a layer, and never to a smaller one or a multiple of that, even where the two lattices match, so it usually meets the face at many different sites. The work of adhesion is the work to part them, or twice the metal's surface energy if that is less. The contact angle follows from it by the Young–Dupré equation.", "method": "r²SCAN+rVV10 with PAW at 450 eV, in the DFT code. The learned potential PET-MAD searched for the face's reconstruction and the film's placing, and DFT relaxed the lowest that it found, with the ceramic's lower half held and the film's outer layers rigid. There is no dipole correction. Each material's crystal and surface energy, and an insulator's band edges, were calculated once beforehand, and aren't among this design's timed runs.", "check_against_measurements": {"summary": "The work of adhesion was compared with published wetting, mostly read at second hand (Samsonov 1973, Passerone 2006 and 2007, and others). Nearly all is of liquid drops, whose works were divided by 0.78, the median ratio of the liquids' measured tensions to the calculated surface energies. On 18 pairs, changes were 1.21 J/m² off, against 1.36 for predicting none. All 18 were calculated to wet fully, though 13 were measured at over 90°, perhaps on oxidised faces. Each value is then twice the metal's surface energy, whatever the substrate. With one disputed pair, Cu on TiB₂, the method is no better than predicting no change. The height is unchecked. Those pairs are all on TiB₂, ZrB₂ and HfB₂, so the other borides are unchecked, as are films of Sb, Bi and compounds.", "properties": {"work of adhesion": {"bar": "missed, with an error in a change of 1.21 J/m² where at most 0.45 was allowed, and 55% of signs right where 80% were needed", "least_change_taken_as_resolved": "1.3 J/m²"}}}, "known_limit": "The work to part is the strained film's, while the metal's surface energy is the unstrained one. The contact angle, the cap on the work of adhesion and any interface energy therefore mix the two, and may be biased where the strain changes the film's area by over 5%, as it does in this cell. The size of that bias wasn't calculated.", "warnings": ["This face's ending names its highest atoms, or an ionic crystal's highest cation, which needn't make up its whole outer plane."], "caution": "Some of these results are doubtful; see the notes after them.", "work_of_adhesion_J_per_m2": 4.91, "work_to_part_J_per_m2": 4.91, "work_to_part_before_sides_relax_J_per_m2": 7.6, "work_to_part_by_PET_MAD_J_per_m2": 3.61, "given_back_as_sides_relax_J_per_m2": {"film": 0.73, "ceramic": 1.96}, "contact_angle_degrees": 68, "metal_surface_energy_J_per_m2": 3.55, "ceramic_surface_energy_mean_of_both_faces_J_per_m2": 4.27, "first_layer_above_highest_ceramic_atom_angstrom": -0.04, "first_layer_to_nearest_ceramic_atom": {"Ir–Re": {"least_angstrom": 3.13, "mean_angstrom": 3.69, "film_atoms": 11, "film_atoms_near_the_least": 2, "near_means_within_angstrom": 0.35}, "Ir–B": {"least_angstrom": 2.01, "mean_angstrom": 2.09, "film_atoms": 11, "film_atoms_near_the_least": 11, "near_means_within_angstrom": 0.35}}, "in_the_top_angstrom_of_a_cell_of_the_bare_face": "2 B", "area_angstrom2": 87.2, "film_principal_strains": [0.0686, 0.0096], "angle_as_laid_between_film_shortest_in_plane_bond_and_face_shortest_repeat_degrees": 13.9, "k_mesh": [3, 3, 1], "crystals": ["ReB₂ is indexed in P63/mmc, with a = 2.897 Å, c = 7.457 Å, as DFT relaxed it. It started from the Crystallography Open Database's entry 2310090, which PET-MAD relaxed first."], "structure_relaxed_by_PET_MAD": {"cell_angstrom": [[-4.346, -7.527, 0.0], [10.14, -2.509, 0.0], [0.0, 0.0, 31.345]], "elements": ["Re", "Re", "Re", "Re", "Re", "Re", "Re", "Re", "Re", "Re", "Re", "Re", "B", "B", "B", "B", "B", "B", "B", "B", "B", "B", "B", "B", "B", "B", "B", "B", "B", "B", "B", "B", "B", "B", "B", "B", "Re", "Re", "Re", "Re", "Re", "Re", "Re", "Re", "Re", "Re", "Re", "Re", "B", "B", "B", "B", "B", "B", "B", "B", "B", "B", "B", "B", "B", "B", "B", "B", "B", "B", "B", "B", "B", "B", "B", "B", "Re", "Re", "Re", "Re", "Re", "Re", "Re", "Re", "Re", "Re", "Re", "Re", "B", "B", "B", "B", "B", "B", "B", "B", "B", "B", "B", "B", "B", "B", "B", "B", "B", "B", "B", "B", "B", "B", "B", "B", "Re", "Re", "Re", "Re", "Re", "Re", "Re", "Re", "Re", "Re", "Re", "Re", "B", "B", "B", "B", "B", "B", "B", "B", "B", "B", "B", "B", "B", "B", "B", "B", "B", "B", "B", "B", "B", "B", "B", "B", "Ir", "Ir", "Ir", "Ir", "Ir", "Ir", "Ir", "Ir", "Ir", "Ir", "Ir", "Ir", "Ir", "Ir", "Ir", "Ir", "Ir", "Ir", "Ir", "Ir", "Ir", "Ir", "Ir", "Ir", "Ir", "Ir", "Ir", "Ir", "Ir", "Ir", "Ir", "Ir", "Ir", "Ir", "Ir", "Ir", "Ir", "Ir", "Ir", "Ir", "Ir", "Ir", "Ir", "Ir"], "positions_angstrom": [[2.897, -6.691, 5.5], [-0.0, -6.691, 5.5], [-2.897, -6.691, 5.5], [4.346, -4.182, 5.5], [1.448, -4.182, 5.5], [-1.449, -4.182, 5.5], [5.794, -6.691, 5.5], [5.794, -1.673, 5.5], [2.897, -1.673, 5.5], [-0.0, -1.673, 5.5], [7.243, -4.182, 5.5], [4.346, -9.2, 5.5], [1.449, -5.854, 6.897], [-1.449, -5.854, 6.897], [5.794, -8.364, 6.897], [2.897, -3.345, 6.897], [-0.0, -3.345, 6.897], [7.243, -5.854, 6.897], [4.346, -5.854, 6.897], [-0.0, -8.364, 6.897], [1.449, -0.836, 6.897], [8.692, -3.345, 6.897], [5.794, -3.345, 6.897], [2.897, -8.364, 6.897], [2.897, -6.691, 7.626], [-0.0, -6.691, 7.626], [-2.897, -6.691, 7.626], [4.346, -4.182, 7.626], [1.448, -4.182, 7.626], [-1.449, -4.182, 7.626], [5.794, -6.691, 7.626], [5.794, -1.673, 7.626], [2.897, -1.673, 7.626], [-0.0, -1.673, 7.626], [7.243, -4.182, 7.626], [4.346, -9.2, 7.626], [1.449, -5.854, 9.138], [-1.449, -5.854, 9.138], [5.794, -8.364, 9.138], [2.897, -3.345, 9.138], [-0.0, -3.345, 9.138], [7.243, -5.854, 9.138], [4.346, -5.854, 9.138], [-0.0, -8.364, 9.138], [1.449, -0.836, 9.138], [8.692, -3.345, 9.138], [5.794, -3.345, 9.138], [2.897, -8.364, 9.138], [2.897, -6.691, 10.646], [0.0, -6.691, 10.646], [-2.897, -6.691, 10.646], [4.346, -4.182, 10.646], [1.449, -4.182, 10.646], [-1.449, -4.182, 10.646], [5.794, -6.691, 10.646], [5.794, -1.673, 10.646], [2.897, -1.673, 10.646], [0.0, -1.673, 10.646], [7.243, -4.182, 10.646], [4.346, -9.2, 10.646], [1.449, -5.854, 11.371], [-1.449, -5.854, 11.371], [5.794, -8.364, 11.371], [2.897, -3.345, 11.371], [0.0, -3.345, 11.371], [7.243, -5.854, 11.371], [4.346, -5.854, 11.371], [0.0, -8.364, 11.371], [1.449, -0.836, 11.371], [8.692, -3.345, 11.371], [5.794, -3.345, 11.371], [2.897, -8.364, 11.371], [2.899, -6.691, 12.888], [0.0, -6.694, 12.887], [-2.898, -6.691, 12.892], [4.347, -4.183, 12.892], [1.45, -4.185, 12.886], [-1.449, -4.184, 12.887], [5.795, -6.69, 12.898], [5.796, -1.674, 12.885], [2.899, -1.675, 12.887], [0.002, -1.672, 12.885], [7.244, -4.183, 12.887], [4.349, -9.198, 12.89], [1.445, -5.865, 14.389], [-1.45, -5.862, 14.392], [5.794, -8.361, 14.406], [2.897, -3.349, 14.392], [-0.0, -3.35, 14.379], [7.244, -5.855, 14.4], [4.341, -5.853, 14.405], [0.001, -8.37, 14.391], [1.453, -0.837, 14.389], [8.692, -3.343, 14.386], [5.796, -3.345, 14.392], [2.896, -8.364, 14.386], [2.882, -6.698, 15.091], [-0.002, -6.703, 15.09], [-2.894, -6.695, 15.092], [4.342, -4.173, 15.089], [1.442, -4.197, 15.094], [-1.441, -4.193, 15.085], [5.795, -6.682, 15.1], [5.796, -1.668, 15.079], [2.9, -1.68, 15.086], [0.003, -1.677, 15.086], [7.252, -4.18, 15.078], [4.339, -9.198, 15.097], [1.427, -5.861, 16.615], [-1.448, -5.854, 16.623], [5.8, -8.365, 16.653], [2.859, -3.366, 16.626], [-0.002, -3.359, 16.579], [7.282, -5.85, 16.641], [4.304, -5.847, 16.651], [-0.002, -8.379, 16.625], [1.456, -0.841, 16.613], [8.707, -3.347, 16.605], [5.819, -3.338, 16.626], [2.916, -8.351, 16.607], [1.408, -7.569, 18.626], [-1.487, -7.596, 18.44], [-4.337, -7.535, 18.163], [2.929, -4.965, 18.334], [-0.011, -5.092, 18.246], [-2.92, -4.996, 18.21], [4.327, -7.502, 18.16], [4.426, -2.483, 18.419], [1.435, -2.524, 18.317], [-1.424, -2.489, 18.347], [5.797, -5.001, 18.208], [7.279, -2.511, 18.444], [-0.024, -6.756, 18.106], [-2.888, -6.678, 18.335], [4.37, -9.173, 18.343], [1.422, -4.227, 18.205], [-1.443, -4.205, 18.243], [5.779, -6.652, 18.181], [2.841, -6.688, 18.31], [2.921, -1.73, 18.132], [0.012, -1.67, 18.111], [7.262, -4.182, 18.146], [4.362, -4.138, 18.108], [5.846, -1.664, 18.032], [5.84, -9.659, 20.187], [-2.159, -9.117, 20.155], [-0.176, -7.176, 20.172], [1.673, -9.279, 20.104], [3.611, -11.395, 20.153], [5.774, -13.47, 19.819], [-0.293, -11.215, 20.198], [1.615, -13.264, 20.219], [7.889, -7.754, 20.186], [-2.315, -13.027, 20.171], [3.92, -7.581, 20.194], [5.912, -7.683, 22.092], [7.889, -9.705, 22.071], [-0.14, -5.316, 22.063], [1.85, -7.416, 22.098], [3.815, -9.505, 22.082], [5.792, -11.577, 22.05], [-0.254, -9.232, 22.096], [1.706, -11.292, 22.096], [3.674, -13.358, 22.071], [-2.368, -11.069, 22.064], [-0.384, -13.149, 22.102], [5.856, -9.592, 23.928], [-2.309, -9.136, 23.928], [-0.202, -7.312, 23.928], [1.774, -9.364, 23.928], [3.749, -11.417, 23.928], [5.724, -13.47, 23.928], [-0.334, -11.189, 23.928], [1.642, -13.242, 23.928], [7.963, -7.768, 23.928], [-2.441, -13.014, 23.928], [3.881, -7.54, 23.928], [5.922, -7.654, 25.845], [7.897, -9.707, 25.845], [-0.136, -5.373, 25.845], [1.839, -7.426, 25.845], [3.815, -9.478, 25.845], [5.79, -11.531, 25.845], [-0.268, -9.25, 25.845], [1.708, -11.303, 25.845], [3.683, -13.356, 25.845], [-2.375, -11.075, 25.845], [-0.399, -13.128, 25.845]]}, "structure_relaxed_by_DFT": {"cell_angstrom": [[-4.346, -7.527, 0.0], [10.14, -2.509, 0.0], [0.0, 0.0, 31.345]], "elements": ["Re", "Re", "Re", "Re", "Re", "Re", "Re", "Re", "Re", "Re", "Re", "Re", "B", "B", "B", "B", "B", "B", "B", "B", "B", "B", "B", "B", "B", "B", "B", "B", "B", "B", "B", "B", "B", "B", "B", "B", "Re", "Re", "Re", "Re", "Re", "Re", "Re", "Re", "Re", "Re", "Re", "Re", "B", "B", "B", "B", "B", "B", "B", "B", "B", "B", "B", "B", "B", "B", "B", "B", "B", "B", "B", "B", "B", "B", "B", "B", "Re", "Re", "Re", "Re", "Re", "Re", "Re", "Re", "Re", "Re", "Re", "Re", "B", "B", "B", "B", "B", "B", "B", "B", "B", "B", "B", "B", "B", "B", "B", "B", "B", "B", "B", "B", "B", "B", "B", "B", "Re", "Re", "Re", "Re", "Re", "Re", "Re", "Re", "Re", "Re", "Re", "Re", "B", "B", "B", "B", "B", "B", "B", "B", "B", "B", "B", "B", "B", "B", "B", "B", "B", "B", "B", "B", "B", "B", "B", "B", "Ir", "Ir", "Ir", "Ir", "Ir", "Ir", "Ir", "Ir", "Ir", "Ir", "Ir", "Ir", "Ir", "Ir", "Ir", "Ir", "Ir", "Ir", "Ir", "Ir", "Ir", "Ir", "Ir", "Ir", "Ir", "Ir", "Ir", "Ir", "Ir", "Ir", "Ir", "Ir", "Ir", "Ir", "Ir", "Ir", "Ir", "Ir", "Ir", "Ir", "Ir", "Ir", "Ir", "Ir"], "positions_angstrom": [[2.897, -6.691, 5.5], [-0.0, -6.691, 5.5], [-2.897, -6.691, 5.5], [4.346, -4.182, 5.5], [1.448, -4.182, 5.5], [-1.449, -4.182, 5.5], [5.794, -6.691, 5.5], [5.794, -1.673, 5.5], [2.897, -1.673, 5.5], [-0.0, -1.673, 5.5], [7.243, -4.182, 5.5], [4.346, -9.2, 5.5], [1.449, -5.854, 6.897], [-1.449, -5.854, 6.897], [5.794, -8.364, 6.897], [2.897, -3.345, 6.897], [-0.0, -3.345, 6.897], [7.243, -5.854, 6.897], [4.346, -5.854, 6.897], [-0.0, -8.364, 6.897], [1.449, -0.836, 6.897], [8.692, -3.345, 6.897], [5.794, -3.345, 6.897], [2.897, -8.364, 6.897], [2.897, -6.691, 7.626], [-0.0, -6.691, 7.626], [-2.897, -6.691, 7.626], [4.346, -4.182, 7.626], [1.448, -4.182, 7.626], [-1.449, -4.182, 7.626], [5.794, -6.691, 7.626], [5.794, -1.673, 7.626], [2.897, -1.673, 7.626], [-0.0, -1.673, 7.626], [7.243, -4.182, 7.626], [4.346, -9.2, 7.626], [1.449, -5.854, 9.138], [-1.449, -5.854, 9.138], [5.794, -8.364, 9.138], [2.897, -3.345, 9.138], [-0.0, -3.345, 9.138], [7.243, -5.854, 9.138], [4.346, -5.854, 9.138], [-0.0, -8.364, 9.138], [1.449, -0.836, 9.138], [8.692, -3.345, 9.138], [5.794, -3.345, 9.138], [2.897, -8.364, 9.138], [2.897, -6.691, 10.646], [0.0, -6.691, 10.646], [-2.897, -6.691, 10.646], [4.346, -4.182, 10.646], [1.449, -4.182, 10.646], [-1.449, -4.182, 10.646], [5.794, -6.691, 10.646], [5.794, -1.673, 10.646], [2.897, -1.673, 10.646], [0.0, -1.673, 10.646], [7.243, -4.182, 10.646], [4.346, -9.2, 10.646], [1.449, -5.854, 11.371], [-1.449, -5.854, 11.371], [5.794, -8.364, 11.371], [2.897, -3.345, 11.371], [0.0, -3.345, 11.371], [7.243, -5.854, 11.371], [4.346, -5.854, 11.371], [0.0, -8.364, 11.371], [1.449, -0.836, 11.371], [8.692, -3.345, 11.371], [5.794, -3.345, 11.371], [2.897, -8.364, 11.371], [2.896, -6.692, 12.855], [0.002, -6.693, 12.855], [-2.901, -6.69, 12.858], [4.346, -4.179, 12.854], [1.447, -4.185, 12.858], [-1.449, -4.183, 12.855], [5.794, -6.69, 12.86], [5.796, -1.671, 12.853], [2.898, -1.674, 12.852], [0.001, -1.672, 12.858], [7.241, -4.181, 12.852], [4.35, -9.199, 12.856], [1.44, -5.866, 14.372], [-1.442, -5.858, 14.368], [5.795, -8.36, 14.388], [2.894, -3.346, 14.37], [-0.0, -3.355, 14.368], [7.244, -5.852, 14.372], [4.341, -5.849, 14.38], [0.004, -8.37, 14.368], [1.451, -0.835, 14.374], [8.691, -3.344, 14.369], [5.793, -3.342, 14.379], [2.893, -8.36, 14.373], [2.888, -6.695, 15.065], [-0.001, -6.71, 15.062], [-2.893, -6.688, 15.067], [4.34, -4.167, 15.056], [1.44, -4.194, 15.066], [-1.443, -4.19, 15.055], [5.794, -6.678, 15.062], [5.797, -1.673, 15.053], [2.891, -1.679, 15.047], [0.002, -1.682, 15.068], [7.246, -4.176, 15.048], [4.342, -9.2, 15.066], [1.431, -5.873, 16.596], [-1.434, -5.852, 16.589], [5.788, -8.357, 16.603], [2.859, -3.349, 16.576], [-0.013, -3.388, 16.572], [7.263, -5.844, 16.583], [4.336, -5.833, 16.59], [-0.009, -8.395, 16.588], [1.456, -0.84, 16.57], [8.7, -3.351, 16.56], [5.809, -3.332, 16.595], [2.893, -8.35, 16.588], [1.846, -7.448, 20.056], [-1.373, -7.487, 18.244], [-4.333, -7.519, 18.107], [2.877, -4.981, 18.198], [-0.335, -5.225, 20.14], [-2.872, -4.998, 18.117], [4.299, -7.496, 18.105], [4.45, -2.436, 18.463], [1.463, -2.534, 18.257], [-1.477, -2.504, 18.278], [5.774, -4.999, 18.223], [7.24, -2.465, 18.385], [0.088, -6.697, 18.029], [-2.883, -6.676, 18.329], [4.377, -9.168, 18.375], [1.332, -4.267, 18.107], [-1.377, -4.252, 18.169], [5.786, -6.66, 18.198], [2.808, -6.708, 18.189], [2.911, -1.688, 18.161], [0.003, -1.659, 18.078], [7.244, -4.162, 18.128], [4.329, -4.119, 18.103], [5.825, -1.571, 18.022], [5.811, -9.78, 20.154], [-2.194, -9.17, 20.201], [-0.27, -7.251, 20.1], [1.668, -9.451, 20.111], [3.559, -11.451, 20.156], [5.745, -13.252, 19.693], [-0.348, -11.256, 20.194], [1.544, -13.317, 20.222], [7.725, -7.802, 20.124], [-2.475, -12.917, 19.996], [3.94, -7.669, 20.142], [5.851, -7.745, 22.084], [7.798, -9.772, 22.086], [-0.226, -5.374, 22.184], [1.8, -7.48, 22.163], [3.78, -9.58, 22.081], [5.736, -11.632, 22.048], [-0.331, -9.306, 22.087], [1.643, -11.358, 22.077], [3.594, -13.402, 22.064], [-2.386, -11.131, 22.077], [-0.435, -13.197, 22.074], [5.796, -9.658, 23.911], [-2.369, -9.201, 23.911], [-0.262, -7.376, 23.911], [1.713, -9.429, 23.911], [3.689, -11.482, 23.911], [5.664, -13.535, 23.911], [-0.394, -11.254, 23.911], [1.582, -13.307, 23.911], [7.903, -7.833, 23.911], [-2.501, -13.079, 23.911], [3.82, -7.605, 23.911], [5.862, -7.719, 25.828], [7.837, -9.772, 25.828], [-0.196, -5.438, 25.828], [1.779, -7.491, 25.828], [3.755, -9.544, 25.828], [5.73, -11.596, 25.828], [-0.328, -9.315, 25.828], [1.648, -11.368, 25.828], [3.623, -13.421, 25.828], [-2.435, -11.14, 25.828], [-0.46, -13.193, 25.828]]}, "notes_on_the_results": {"warnings": ["This interface has reacted: the film has pulled 2 B out of place, breaking each one's shortest bond to the ceramic. So these works are not those of an intact interface.", "The ceramic's top, from which the height is taken, is at its highest B, and 1.90 Å above the bare face's. Of the atoms in its outer 1 Å, 6 of 24 B have risen by 0.13 to 1.90 Å and 6 of 24 B have sunk by 0.12 to 0.17 Å. The rest have kept their heights within 0.1 Å."]}, "run_times": ["search of a film's placings with PET-MAD (188 atoms): 190 s on 16 vCPUs (Intel Xeon).", "r²SCAN+rVV10 relaxation of a slab, 7 runs (44 to 188 atoms): 59 to 4,694 s each on 16 vCPUs (AMD EPYC, Intel Xeon)."]}